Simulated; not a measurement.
{"material": "amorphous Ti₀.₇Ga₀.₃O₁.₈₅ on Ge", "family": "amorphous insulators on silicon, germanium and other cubic channels", "design": {"channel": "Ge", "host": "Ti", "guest": "Ga", "share": 0.3, "nitrogen": 0}, "what": "one cell of amorphous Ti₀.₇Ga₀.₃O₁.₈₅", "formula": "Ga12Ti28O74", "method": "Quenched from the melt with the learned potential PET-MAD, which also gave the vibrations, and relaxed with its cell in r²SCAN (our DFT code). The gap with vibrations is from one snapshot, so its difference from the gap at rest is noisy. A gap is at Γ. It passes over one filled level for every 20 anions, and up to as many empty ones that are spread over fewer than ten atoms. The number of empty levels that are passed over is 0 in r²SCAN, 1 in HSE06, and in dielectric-dependent PBE0 1 at rest and 3 in the snapshot. So those four gaps may not all end on the same level. With no empty level passed over in each, and the same filled ones, the gaps would be 3.34, 4.55, 5.16 and 4.82 eV. Our DFT code is version 0.2.0, and VASP is version 6.6.1, in our patched build r10. PET-MAD gives forces in two ways, as the gradient of its energy and by a quicker direct prediction, which needn't agree with it. This cell was quenched with the gradient, and the glasses in the method's own check against measurements with the direct forces. The optical permittivity is from r²SCAN in VASP.", "check_against_measurements": {"summary": "This method failed its check, against internal photoemission from one group on 12 channels and photoemission from seven groups on silicon. Between channels, a change in the insulator's conduction edge over the channel's valence edge was 0.68 eV off (root mean square), where 0.5 was allowed and predicting no change gives 0.70. A change of insulator was 0.69 eV off for electrons, against 0.64, and 0.87 for holes, against 0.92. Without silica, both were about twice as far off as predicting no change. Against internal photoemission, the conduction edges of insulators other than silica lay 0.5 eV too low on silicon, on average, and 0.5 eV too high on germanium. Barriers for holes were 0.7 eV too high on average, and Al₂O₃'s and HfO₂'s on silicon 0.9 to 2.3 eV too high. Nine of the alloy channels weren't compared, SiGe among them. The channel's gap, which the barrier for electrons subtracts, is unchecked, as are the density, the permittivity and the bonds.", "properties": {}}, "caveats": ["By our own rule, a cell is partly crystallised if its cations' strongest Bragg peak is over half a perfect crystal's. Glassy ones have 0.15 to 0.4 of it, and some lie between.", "The hybrid's gaps of these glasses can miss those of real films by about 2 eV either way. Silica's is 9.9 eV against a measured 8.9 (Afanas'ev and Stesmans, 2000)."], "quench_ps": 13.8, "partly_crystallised": false, "density_g_cm3": 3.716, "optical_permittivity_zz": 4.27, "gap_ev": {"r2scan": 3.339, "hse06": 4.572, "dielectric_dependent_pbe0": 5.186, "dielectric_dependent_pbe0_with_vibrations": 5.118}, "cations": {"Ga": {"anions_around": 4.333, "median_bond_angstrom": 1.874}, "Ti": {"anions_around": 5.214, "median_bond_angstrom": 1.916}}, "largest_force_left_ev_angstrom": 0.043, "structure_from_learned_potential": {"lattice_angstrom": [[11.429, 0.0, 0.0], [0.0, 11.429, 0.0], [0.0, 0.0, 11.429]], "sites_fractional": [["O", 0.2039, 0.4484, 0.7071], ["Ga", 0.3252, 0.3316, 0.6724], ["O", 0.599, 0.408, 0.4592], ["O", 0.7555, 0.7593, 0.3803], ["Ti", 0.2294, 0.6002, 0.4258], ["O", 0.4863, 0.1536, 0.1845], ["Ti", 0.1906, 0.1599, 0.4375], ["O", 0.1212, 0.9018, 0.1777], ["Ti", 0.0925, 0.2474, 0.1962], ["O", 0.5643, 0.5494, 0.7753], ["O", 0.2602, 0.9548, 0.7254], ["Ti", 0.4051, 0.801, 0.3178], ["O", 0.825, 0.1606, 0.3932], ["Ti", 0.4656, 0.5748, 0.1472], ["O", 0.5194, 0.5743, 0.9908], ["O", 0.0683, 0.0857, 0.7685], ["Ti", 0.5656, 0.9045, 0.7393], ["Ti", 0.4769, 0.6707, 0.8371], ["O", 0.1609, 0.5085, 0.9674], ["Ti", 0.1223, 0.5283, 0.1395], ["O", 0.9708, 0.5162, 0.1043], ["O", 0.3589, 0.7769, 0.9571], ["O", 0.5076, 0.465, 0.2614], ["O", 0.41, 0.6169, 0.4083], ["O", 0.1382, 0.6999, 0.0644], ["Ti", 0.7484, 0.0662, 0.9262], ["O", 0.8179, 0.9776, 0.5335], ["O", 0.21, 0.2385, 0.5919], ["Ti", 0.6271, 0.4646, 0.9166], ["O", 0.7191, 0.9323, 0.9933], ["O", 0.7063, 0.0016, 0.7724], ["Ti", 0.1939, 0.6107, 0.6768], ["O", 0.2505, 0.7684, 0.3479], ["O", 0.1171, 0.5831, 0.538], ["O", 0.9446, 0.2671, 0.5887], ["O", 0.4328, 0.4169, 0.589], ["O", 0.3018, 0.6755, 0.58], ["Ga", 0.5925, 0.2196, 0.0888], ["Ti", 0.4625, 0.696, 0.5414], ["O", 0.6831, 0.3171, 0.2087], ["O", 0.4573, 0.9638, 0.8443], ["Ti", 0.091, 0.78, 0.2895], ["Ti", 0.7979, 0.7069, 0.2358], ["O", 0.594, 0.345, 0.7832], ["Ga", 0.3691, 0.0511, 0.6291], ["Ga", 0.9373, 0.682, 0.7418], ["Ti", 0.4286, 0.4133, 0.4098], ["O", 0.5827, 0.0768, 0.3939], ["O", 0.0841, 0.2758, 0.3758], ["O", 0.2027, 0.1303, 0.2605], ["O", 0.9489, 0.5427, 0.8224], ["Ga", 0.074, 0.2296, 0.6765], ["O", 0.87, 0.6703, 0.5963], ["O", 0.6991, 0.1933, 0.6027], ["Ti", 0.7398, 0.7758, 0.9522], ["Ga", 0.8185, 0.3042, 0.1155], ["O", 0.7359, 0.5993, 0.9301], ["O", 0.3255, 0.0697, 0.4733], ["O", 0.3194, 0.6146, 0.8173], ["Ga", 0.2646, 0.6399, 0.9708], ["Ga", 0.2499, 0.0001, 0.1735], ["O", 0.5125, 0.984, 0.6196], ["Ti", 0.4472, 0.11, 0.3279], ["Ti", 0.9205, 0.2853, 0.4092], ["O", 0.2986, 0.0215, 0.0249], ["O", 0.9339, 0.2857, 0.2237], ["O", 0.4698, 0.7597, 0.7007], ["O", 0.9181, 0.721, 0.9856], ["O", 0.9787, 0.9056, 0.6595], ["O", 0.4796, 0.7226, 0.203], ["O", 0.5445, 0.3507, 0.9994], ["O", 0.4025, 0.2621, 0.3811], ["Ti", 0.0334, 0.8106, 0.0443], ["Ga", 0.1909, 0.3965, 0.8634], ["O", 0.7407, 0.5576, 0.2455], ["O", 0.8259, 0.4054, 0.3998], ["O", 0.0543, 0.1964, 0.0462], ["O", 0.8476, 0.2081, 0.8277], ["O", 0.4138, 0.187, 0.7066], ["Ti", 0.6037, 0.452, 0.6293], ["O", 0.0786, 0.0683, 0.4873], ["Ga", 0.8135, 0.9094, 0.6926], ["Ga", 0.9738, 0.9513, 0.503], ["O", 0.8398, 0.7965, 0.8082], ["Ti", 0.8854, 0.5438, 0.9635], ["O", 0.9514, 0.7643, 0.1982], ["Ti", 0.7137, 0.0964, 0.4857], ["O", 0.7911, 0.4038, 0.9889], ["O", 0.7527, 0.4255, 0.656], ["O", 0.1246, 0.8889, 0.9143], ["O", 0.6845, 0.8223, 0.6295], ["Ti", 0.7373, 0.7112, 0.5321], ["O", 0.5737, 0.1419, 0.9296], ["O", 0.3389, 0.3307, 0.8492], ["Ti", 0.6819, 0.4311, 0.3186], ["O", 0.1686, 0.3792, 0.1703], ["O", 0.4876, 0.8223, 0.4531], ["O", 0.3786, 0.9552, 0.2656], ["O", 0.6073, 0.6098, 0.557], ["Ti", 0.3212, 0.9233, 0.9073], ["O", 0.0224, 0.8325, 0.4145], ["O", 0.5994, 0.7781, 0.8751], ["Ga", 0.8092, 0.2773, 0.6854], ["O", 0.1177, 0.6085, 0.2894], ["O", 0.3135, 0.5697, 0.1182], ["Ti", 0.1075, 0.9205, 0.7597], ["O", 0.0967, 0.7277, 0.7407], ["O", 0.0719, 0.2961, 0.8252], ["O", 0.2711, 0.4505, 0.4073], ["Ti", 0.9894, 0.1578, 0.9008], ["O", 0.7494, 0.1687, 0.06], ["O", 0.9125, 0.0265, 0.9407], ["Ti", 0.4885, 0.2465, 0.8476], ["O", 0.7173, 0.752, 0.1147]]}, "structure_after_r2scan": {"lattice_angstrom": [[11.312, -0.062, -0.057], [-0.062, 11.896, -0.042], [-0.057, -0.042, 11.16]], "sites_fractional": [["O", 0.1994, 0.444, 0.706], ["Ga", 0.3326, 0.3128, 0.6731], ["O", 0.599, 0.4141, 0.4554], ["O", 0.7509, 0.7553, 0.3779], ["Ti", 0.2323, 0.5852, 0.4246], ["O", 0.4961, 0.1474, 0.1828], ["Ti", 0.1861, 0.1612, 0.4422], ["O", 0.1206, 0.8921, 0.1892], ["Ti", 0.0961, 0.2525, 0.1953], ["O", 0.5636, 0.5469, 0.7792], ["O", 0.2491, 0.9565, 0.7503], ["Ti", 0.406, 0.8139, 0.3076], ["O", 0.8283, 0.1679, 0.3871], ["Ti", 0.4644, 0.5746, 0.1555], ["O", 0.5142, 0.5643, 0.9967], ["O", 0.1159, 0.1186, 0.798], ["Ti", 0.5613, 0.8958, 0.7393], ["Ti", 0.4798, 0.6677, 0.8425], ["O", 0.1599, 0.5101, 0.9669], ["Ti", 0.1212, 0.5246, 0.143], ["O", 0.9681, 0.5117, 0.1068], ["O", 0.3558, 0.7662, 0.9518], ["O", 0.5009, 0.456, 0.2554], ["O", 0.4136, 0.5864, 0.4229], ["O", 0.1375, 0.6915, 0.072], ["Ti", 0.7617, 0.067, 0.9121], ["O", 0.8243, 0.975, 0.53], ["O", 0.2021, 0.2549, 0.5868], ["Ti", 0.6227, 0.4628, 0.9193], ["O", 0.7577, 0.9349, 0.9838], ["O", 0.7036, 0.9969, 0.7661], ["Ti", 0.1992, 0.6092, 0.681], ["O", 0.2624, 0.7549, 0.3417], ["O", 0.1225, 0.5594, 0.5387], ["O", 0.9435, 0.3041, 0.5769], ["O", 0.4323, 0.4052, 0.5907], ["O", 0.2943, 0.6828, 0.5737], ["Ga", 0.6014, 0.2135, 0.0849], ["Ti", 0.457, 0.689, 0.5387], ["O", 0.6851, 0.3172, 0.1997], ["O", 0.4632, 0.9516, 0.8574], ["Ti", 0.0952, 0.7728, 0.3018], ["Ti", 0.7925, 0.7025, 0.2341], ["O", 0.5905, 0.3459, 0.779], ["Ga", 0.3517, 0.0422, 0.6464], ["Ga", 0.9353, 0.6782, 0.7425], ["Ti", 0.4245, 0.4071, 0.4082], ["O", 0.5833, 0.0741, 0.402], ["O", 0.0834, 0.2779, 0.3721], ["O", 0.1985, 0.1321, 0.257], ["O", 0.9335, 0.5417, 0.8191], ["Ga", 0.0811, 0.3426, 0.6503], ["O", 0.8703, 0.6722, 0.5914], ["O", 0.709, 0.1905, 0.5992], ["Ti", 0.7459, 0.7784, 0.9556], ["Ga", 0.8209, 0.3062, 0.1038], ["O", 0.7279, 0.5994, 0.9397], ["O", 0.3145, 0.0751, 0.4864], ["O", 0.3215, 0.6024, 0.8149], ["Ga", 0.2621, 0.6374, 0.9713], ["Ga", 0.2391, 0.0009, 0.1765], ["O", 0.4875, 0.9648, 0.625], ["Ti", 0.4497, 0.1127, 0.3289], ["Ti", 0.9179, 0.2945, 0.3958], ["O", 0.2903, 0.0099, 0.0249], ["O", 0.9355, 0.2927, 0.2164], ["O", 0.4718, 0.7494, 0.7036], ["O", 0.9112, 0.7127, 0.9947], ["O", 0.9868, 0.9206, 0.6747], ["O", 0.4805, 0.7212, 0.2062], ["O", 0.5436, 0.34, 0.996], ["O", 0.4054, 0.2563, 0.3801], ["Ti", 0.0347, 0.7992, 0.0541], ["Ga", 0.1979, 0.3976, 0.8699], ["O", 0.7217, 0.5614, 0.2313], ["O", 0.8242, 0.413, 0.384], ["O", 0.0499, 0.2045, 0.0406], ["O", 0.8451, 0.2147, 0.8199], ["O", 0.4142, 0.1765, 0.7111], ["Ti", 0.6, 0.4553, 0.6267], ["O", 0.0684, 0.0741, 0.4796], ["Ga", 0.8155, 0.9064, 0.692], ["Ga", 0.9846, 0.9501, 0.5109], ["O", 0.8423, 0.7928, 0.8057], ["Ti", 0.8774, 0.5453, 0.9653], ["O", 0.9522, 0.7543, 0.2138], ["Ti", 0.7254, 0.0954, 0.4816], ["O", 0.7838, 0.4059, 0.9821], ["O", 0.7494, 0.4277, 0.6548], ["O", 0.1111, 0.8782, 0.9324], ["O", 0.6837, 0.8224, 0.6273], ["Ti", 0.7328, 0.7095, 0.5326], ["O", 0.5863, 0.1385, 0.9202], ["O", 0.3373, 0.3246, 0.8475], ["Ti", 0.6782, 0.4332, 0.3088], ["O", 0.1705, 0.3796, 0.1643], ["O", 0.4886, 0.8073, 0.4464], ["O", 0.3735, 0.9638, 0.2696], ["O", 0.6064, 0.6097, 0.5615], ["Ti", 0.3205, 0.9136, 0.9064], ["O", 0.0416, 0.829, 0.4348], ["O", 0.6002, 0.7766, 0.8822], ["Ga", 0.8094, 0.2873, 0.6801], ["O", 0.1168, 0.6039, 0.2952], ["O", 0.311, 0.5699, 0.1245], ["Ti", 0.0778, 0.9716, 0.8032], ["O", 0.096, 0.7008, 0.7463], ["O", 0.0581, 0.3236, 0.818], ["O", 0.2664, 0.4393, 0.3946], ["Ti", 0.0003, 0.1861, 0.8852], ["O", 0.7627, 0.1673, 0.0524], ["O", 0.9349, 0.034, 0.8856], ["Ti", 0.4962, 0.2444, 0.8497], ["O", 0.7143, 0.7682, 0.1199]]}, "run_times": ["r²SCAN and HSE06 on the channel's crystal in our DFT code (8 atoms): 44 s on 16 vCPUs (Intel Xeon).", "melt and quench of the insulator on the channel with PET-MAD, 10 runs (238 atoms): 566 to 1,295 s each on 16 vCPUs (AMD EPYC, Intel Xeon).", "r²SCAN relaxation of the stack in our DFT code, 10 runs (238 atoms): 259 to 863 s each on 16 vCPUs (AMD EPYC, Intel Xeon).", "melt, quench and vibrations of the glass with PET-MAD, on its energy's gradient, 6 runs (114 atoms): 4,845 to 5,196 s each on 4 vCPUs (AMD EPYC).", "r²SCAN relaxation of the glass in our DFT code, 6 runs (114 atoms): 196 to 610 s each on 16 vCPUs (AMD EPYC).", "levels of the glass in our DFT code, once with HSE06 and twice with dielectric-dependent PBE0, 6 runs (114 atoms): 370 to 831 s each on 16 vCPUs (AMD EPYC, Intel Xeon)."]}